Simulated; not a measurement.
{"material": "NbB₂ on 4H-SiC(0001)", "family": "contacts to silicon carbide", "design": {"semiconductor": "4H-SiC", "face": "(0001)", "contact": "NbB2"}, "name": "NbB₂ on 4H-SiC(0001)", "semiconductor": "4H-SiC", "semiconductor_face": "(0001)", "contact": "NbB2", "contact_structure": "AlB₂ type", "contact_space_group": "P6/mmm", "spin": "none, so any magnetic order is left out", "terminating_element": null, "segregated_element": null, "method": "Periodic cells of alternating semiconductor and contact, each with two interfaces and its own orientation of the contact, which takes the strain. The learned potential PET-MAD chose each cell's endings and arrangement. Our DFT code then relaxed all but the semiconductor's middle in r²SCAN (PAW, 480 eV). A barrier joins r²SCAN's Fermi level to the bulk's HSE06 band edges through the electrostatic potential in that middle, with spin–orbit coupling in the valence edge. It is the named face's, and the interface energy is the mean of that face's and the opposite one's. The interface energy is against the bulk semiconductor and the strained contact, whose strain energy is the learned potential's, at the chemical potentials given, which are in the middle of any range that is left free, and against the pure element for any added atoms. That with no reservoir has each cell at the potentials that favour it least, of those that the two crystals allow. A relaxation has settled once its forces are under 0.12 eV/Å and the next step promises under 0.03 eV, or once they are under 0.35 eV/Å and two steps have gained under 0.03 eV.", "check_against_measurements": {"summary": "This method failed its comparison with measurements on such contacts. Against 8 published barriers of cleanly laid or reacted contacts on bare 6H-SiC, it was 0.39 eV off (root mean square), and 0.18 eV too high on average. Seven more, on oxygen-covered 3C-SiC, were 0.71 eV too low. Over all 15, the difference between two contacts was 0.51 eV off, which is worse than the 0.41 eV of predicting none, and had the right sign in only 12 of 23 pairs that differ by 0.2 eV or more. Most compounds, and interface energies, are unchecked. The calculated gaps are 0.11 to 0.14 eV under the measured ones in Hara's thesis (Kyoto University). So these values are this method's, and aren't known to be a real contact's.", "properties": {}}, "notes": ["with one cell, the barrier is that of the arrangement found, and another search could give a different one", "on this polar face the barrier is rough, as the potential's slope in the semiconductor's middle is followed in a straight line to the face", "every interface is clean and at 0 K; the search lets the outer 3 to 4 Å of each crystal mix, which for a reactive metal can take up most or all of the contact, as that may be only 11 Å thick", "the search is short and can miss the lowest arrangement, and the barriers have no image lowering or band bending", "the k-mesh is shifted to leave out the zone's centre, so states at a band's very edge aren't sampled; a negative barrier means that the Fermi level lies in the band, and its size is rough", "VASP supplied the band edges' small steps from the k-mesh to the true extrema, and the spin–orbit shift", "the search could add or remove outer atoms, so the element that meets the contact needn't be the one that usually ends this face"], "electron_barrier_eV": 0.3, "hole_barrier_eV": 2.84, "hse06_band_gap_eV": 3.14, "interface_energy_J_per_m2": 1.37, "interface_energy_with_no_reservoir_J_per_m2": 2.82, "values_are": "means over the cells", "cells_without_a_result": 0, "barrier_standard_error_eV": 0.27, "barrier_standard_error_is": "from the 0.27 eV by which such a contact's cells usually scatter", "chemical_potentials_against_the_elements_eV": {"Si": -0.36, "C": -0.36, "Nb": -1.13, "B": -0.57}, "cells": [{"contact_face": "(0001)", "contact_strains_percent": [-0.8, -0.8], "area_angstrom2": 24.6, "formula": "C27B24Nb15Si30", "electron_barrier_eV": 0.3, "hole_barrier_eV": 2.84, "interface_energy_J_per_m2": 1.37, "rough_electron_barrier_at_the_opposite_face_eV": 0.52, "k_mesh": [6, 6, 1], "largest_force_eV_per_angstrom": 0.117, "relaxation_settled": true, "thickest_mixed_layer_angstrom": 0.0, "contact_atoms": 39, "contact_atoms_over_3.6_angstrom_from_the_semiconductors": 30, "structure_from_the_learned_potential": {"lattice_angstrom": [[0.0, 5.327, 0.0], [-4.614, -2.664, 0.0], [1.542, -0.881, 39.958]], "species": ["B", "B", "B", "B", "B", "B", "Nb", "Nb", "Nb", "Si", "Si", "Si", "C", "C", "C", "Si", "Si", "Si", "C", "C", "C", "Si", "Si", "Si", "C", "C", "C", "Si", "Si", "Si", "C", "C", "C", "Si", "Si", "Si", "C", "C", "C", "Si", "Si", "Si", "C", "C", "C", "Si", "Si", "Si", "C", "C", "C", "Si", "Si", "Si", "C", "C", "C", "Si", "Si", "Si", "C", "C", "C", "Si", "Si", "Si", "Nb", "Nb", "Nb", "B", "B", "B", "B", "B", "B", "Nb", "Nb", "Nb", "B", "B", "B", "B", "B", "B", "Nb", "Nb", "Nb", "B", "B", "B", "B", "B", "B", "Nb", "Nb", "Nb"], "cartesian_positions_angstrom": [[-3.079, 1.771, -15.797], [-1.541, 4.435, -15.798], [-4.617, 2.662, -15.802], [-1.539, 2.657, -15.802], [-3.082, -0.007, -15.802], [-4.617, -0.893, -15.783], [-4.616, 0.904, -14.191], [-1.558, 0.873, -14.19], [-3.061, 3.537, -14.19], [-3.183, -0.064, -12.252], [-1.43, 2.6, -12.252], [-4.614, -2.541, -12.252], [-1.538, 2.66, -10.392], [-4.615, 2.662, -10.391], [-3.079, -0.004, -10.391], [-1.539, 4.437, -9.768], [-3.077, 1.773, -9.767], [-4.615, -0.891, -9.744], [-1.539, 4.438, -7.888], [-3.076, 1.774, -7.888], [-4.614, -0.89, -7.874], [-4.614, 0.888, -7.24], [-1.54, 0.885, -7.239], [-3.074, 3.549, -7.24], [-1.539, 0.888, -5.353], [-3.075, -1.777, -5.353], [-4.615, 0.888, -5.354], [-4.614, -0.889, -4.723], [-1.538, 4.439, -4.721], [-3.077, 1.775, -4.721], [-4.614, -0.888, -2.836], [-1.538, 4.44, -2.836], [-3.076, 1.776, -2.836], [-3.076, 0.0, -2.205], [0.0, 0.0, -2.205], [-1.538, 2.664, -2.205], [-3.076, 0.0, -0.312], [0.0, 0.0, -0.312], [-1.538, 2.664, -0.312], [-4.614, -0.888, 0.312], [-1.538, 4.44, 0.312], [-3.076, 1.776, 0.312], [-4.614, -0.888, 2.199], [-1.538, 4.44, 2.199], [-3.076, 1.776, 2.199], [-1.538, 0.888, 2.83], [-3.076, -1.776, 2.83], [-4.614, 0.888, 2.83], [-1.538, 0.889, 4.734], [-3.076, -1.775, 4.735], [-4.614, 0.888, 4.734], [-4.614, -0.887, 5.34], [-1.538, 4.44, 5.34], [-3.076, 1.776, 5.34], [-4.611, -0.885, 7.252], [-1.536, 4.442, 7.251], [-3.074, 1.779, 7.251], [-3.074, 0.004, 7.86], [-4.612, 2.667, 7.86], [-1.536, 2.667, 7.86], [-1.54, 2.666, 9.778], [-3.078, 0.002, 9.778], [-0.002, 5.33, 9.778], [-4.615, -0.886, 10.378], [-3.077, 1.778, 10.378], [-1.539, 4.441, 10.378], [-3.076, 0.002, 12.415], [-4.614, 2.666, 12.415], [-1.539, 2.666, 12.415], [-3.076, 3.554, 13.998], [-4.614, 0.89, 13.998], [-1.538, 0.89, 13.998], [-3.076, 1.777, 14.007], [-1.538, 4.441, 14.007], [-4.614, -0.887, 14.007], [-1.536, 2.666, 15.673], [-3.074, 0.002, 15.673], [-4.612, 2.666, 15.673], [-4.613, -0.887, 17.381], [-1.537, 4.441, 17.381], [-3.075, 1.777, 17.381], [-1.537, 0.89, 17.381], [-3.075, 3.553, 17.381], [-4.613, 0.89, 17.381], [-1.536, 2.666, 19.083], [-3.074, 0.003, 19.082], [-4.612, 2.666, 19.083], [-4.612, -0.887, 20.778], [-1.537, 4.441, 20.778], [-3.075, 1.777, 20.778], [-1.537, 0.89, 20.777], [-3.075, 3.553, 20.778], [-4.613, 0.89, 20.777], [-1.536, 2.666, 22.471], [-3.074, 0.002, 22.472], [-4.612, 2.666, 22.472]]}, "structure_relaxed_in_r2scan": {"lattice_angstrom": [[0.0, 5.327, 0.0], [-4.614, -2.664, 0.0], [1.536, -0.886, 39.858]], "species": ["B", "B", "B", "B", "B", "B", "Nb", "Nb", "Nb", "Si", "Si", "Si", "C", "C", "C", "Si", "Si", "Si", "C", "C", "C", "Si", "Si", "Si", "C", "C", "C", "Si", "Si", "Si", "C", "C", "C", "Si", "Si", "Si", "C", "C", "C", "Si", "Si", "Si", "C", "C", "C", "Si", "Si", "Si", "C", "C", "C", "Si", "Si", "Si", "C", "C", "C", "Si", "Si", "Si", "C", "C", "C", "Si", "Si", "Si", "Nb", "Nb", "Nb", "B", "B", "B", "B", "B", "B", "Nb", "Nb", "Nb", "B", "B", "B", "B", "B", "B", "Nb", "Nb", "Nb", "B", "B", "B", "B", "B", "B", "Nb", "Nb", "Nb"], "cartesian_positions_angstrom": [[-3.072, 1.774, -15.753], [-1.534, 4.437, -15.753], [-4.611, 2.663, -15.776], [-1.535, 2.662, -15.776], [-3.074, -0.002, -15.776], [-4.61, -0.89, -15.754], [-4.611, 0.888, -14.151], [-1.536, 0.886, -14.151], [-3.072, 3.55, -14.151], [-3.082, -0.005, -12.262], [-1.527, 2.657, -12.263], [-4.61, -2.655, -12.262], [-1.541, 2.666, -10.378], [-4.612, 2.66, -10.378], [-3.074, 0.001, -10.378], [-1.537, 4.44, -9.76], [-3.075, 1.775, -9.759], [-4.614, -0.888, -9.768], [-1.539, 4.439, -7.871], [-3.075, 1.774, -7.87], [-4.613, -0.888, -7.88], [-4.614, 0.887, -7.244], [-1.535, 0.888, -7.244], [-3.077, 3.551, -7.244], [-1.539, 0.888, -5.35], [-3.076, -1.774, -5.35], [-4.613, 0.889, -5.35], [-4.615, -0.887, -4.726], [-1.538, 4.439, -4.725], [-3.075, 1.777, -4.725], [-4.614, -0.888, -2.836], [-1.538, 4.44, -2.836], [-3.076, 1.776, -2.836], [-3.076, 0.0, -2.205], [0.0, 0.0, -2.205], [-1.538, 2.664, -2.205], [-3.076, 0.0, -0.312], [0.0, 0.0, -0.312], [-1.538, 2.664, -0.312], [-4.614, -0.888, 0.312], [-1.538, 4.44, 0.312], [-3.076, 1.776, 0.312], [-4.614, -0.888, 2.199], [-1.538, 4.44, 2.199], [-3.076, 1.776, 2.199], [-1.538, 0.888, 2.83], [-3.076, -1.776, 2.83], [-4.614, 0.888, 2.83], [-1.537, 0.889, 4.724], [-3.076, -1.776, 4.724], [-4.614, 0.887, 4.724], [-4.613, -0.888, 5.353], [-1.538, 4.44, 5.35], [-3.076, 1.775, 5.351], [-4.611, -0.885, 7.244], [-1.534, 4.44, 7.241], [-3.074, 1.777, 7.242], [-3.072, 0.001, 7.877], [-4.611, 2.666, 7.877], [-1.536, 2.665, 7.878], [-1.536, 2.663, 9.766], [-3.074, -0.001, 9.766], [0.002, 5.327, 9.766], [-4.611, -0.889, 10.405], [-3.073, 1.774, 10.405], [-1.535, 4.438, 10.405], [-3.074, -0.001, 12.487], [-4.611, 2.663, 12.487], [-1.536, 2.663, 12.488], [-3.075, 3.551, 14.058], [-4.613, 0.888, 14.058], [-1.537, 0.888, 14.058], [-3.074, 1.775, 14.057], [-1.537, 4.439, 14.057], [-4.612, -0.888, 14.056], [-1.537, 2.663, 15.729], [-3.074, -0.001, 15.729], [-4.612, 2.663, 15.729], [-4.612, -0.888, 17.401], [-1.537, 4.439, 17.401], [-3.075, 1.775, 17.401], [-1.535, 0.887, 17.402], [-3.073, 3.55, 17.403], [-4.611, 0.887, 17.402], [-1.537, 2.664, 19.082], [-3.075, 0.0, 19.082], [-4.613, 2.664, 19.082], [-4.612, -0.889, 20.754], [-1.536, 4.439, 20.754], [-3.074, 1.775, 20.754], [-1.537, 0.888, 20.744], [-3.074, 3.551, 20.744], [-4.612, 0.888, 20.744], [-1.536, 2.663, 22.4], [-3.074, -0.0, 22.4], [-4.612, 2.663, 22.4]]}}], "notes_on_the_results": {"notes": ["the search could add or remove atoms at the chemical potentials given, as if from a reservoir, and the interface energy includes what that gained; had the two crystals been their only source, with pure elements left over, the same cells would give 2.82 J/m², or less if those elements reacted in turn"]}, "run_times": ["structure search with the learned potential PET-MAD, 2 runs (96 to 210 atoms): 520 to 1,355 s each on 16 vCPUs (AMD EPYC).", "r²SCAN relaxation in our DFT code (96 atoms): 247 s on 16 vCPUs (AMD EPYC).", "r²SCAN single point in our DFT code (96 atoms): 157 s on 16 vCPUs (AMD EPYC)."]}